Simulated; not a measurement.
{"formula": "BaIrP", "space_group": "P2_13", "property": "Seebeck coefficient against doping and temperature", "of": {"carriers": "electrons"}, "method": {"name": "Boltzmann equation at a constant relaxation time, on HSE06's bands with spin–orbit coupling, as our own script fitted them to its levels and r²SCAN's", "program": "The DFT code and BoltzTraP2 26.3.1", "known_error": "In our tests on five undoped semimetals at 300 K, it had the wrong sign in two, and missed the measured coefficients by 8 to 79 μV/K, while it gave another, Fe₂VAl, a false gap of about 1 eV. In later tests with the DFT code on ScAs and WSi₂, whose bands overlap by over 1 eV, it had the right signs, and missed their small coefficients by up to 7 μV/K. Our only test on a doped crystal whose bands overlap by over 0.1 eV in r²SCAN was Cu₃SbSe₄, which is really a semiconductor, and there it missed measured coefficients by up to 370 μV/K."}, "notes": ["BoltzTraP2 interpolated the bands from 588 k-points that symmetry leaves distinct, and misses further points near the edges by about 4 meV.", "Each mass is that of one parabolic band with as many electrons and the same conductivity or Seebeck coefficient. Those are of the electrons alone, and count the undoped crystal's own among them.", "While one sign of carrier conducts, the coefficient depends on how the relaxation time changes with energy, and not on its length. The second set of values has scattering in proportion to the density of states, which in doped crystals missed measurements by more, nearly always falling short, and sometimes had the wrong sign. Among undoped semimetals it had the measured sign in CoSi, NbP, NbAs, TaAs and ScAs, but on r²SCAN's bands not in Fe₂VAl.", "Doping only moves the Fermi level in the static crystal's bands, which is crude at 10²¹ per cm³. Phonon drag and polarons are left out, and whether the crystal can be so doped or so heated isn't calculated.", "The remaining notes are on the crystal's structure and ground state.", "A real form can lie above another if it is made at high pressure or temperature. DFT can also misrank two forms, as r²SCAN puts rutile above anatase, and hcp Co above bcc."], "caution": "Some of these results are doubtful; see the notes after them.", "structure": {"cell": {"a": 6.501}, "sites": [["Ba", "4a", 0.1203, 0.1203, 0.1203], ["Ir", "4a", 0.8475, 0.8475, 0.8475], ["P", "4a", 0.4029, 0.4029, 0.4029]], "relaxed_in": "r²SCAN", "starting_structure": "a calculated one from the Materials Project"}, "values": {"net_doping_per_cm3": [1e+18, 1e+19, 1e+20, 1e+21], "seebeck_coefficient_microvolt_per_K": {"300 K": [6, 6, 6, 3], "600 K": [9, 9, 9, 4], "900 K": [11, 11, 10, 3]}, "seebeck_coefficient_with_scattering_by_density_of_states_microvolt_per_K": {"300 K": [-11, -11, -10, -12], "600 K": [-22, -22, -23, -28], "900 K": [-35, -35, -36, -42]}, "conductivity_over_relaxation_time_1e18_per_ohm_m_s": {"300 K": [110, 110, 110, 100], "600 K": [110, 110, 110, 110], "900 K": [110, 110, 110, 110]}, "undoped_seebeck_coefficient_microvolt_per_K": {"300 K": 6, "600 K": 9, "900 K": 11}, "undoped_seebeck_coefficient_with_scattering_by_density_of_states_microvolt_per_K": {"300 K": -11, "600 K": -22, "900 K": -35}, "undoped_conductivity_over_relaxation_time_1e18_per_ohm_m_s": {"300 K": 110, "600 K": 110, "900 K": 110}, "undoped_carriers_of_each_sign_per_cm3": {"300 K": 1.2e+21, "600 K": 1.2e+21, "900 K": 1.2e+21}, "fermi_level_above_the_conduction_band_bottom_eV": {"300 K": [0.28, 0.28, 0.29, 0.39], "600 K": [0.29, 0.29, 0.3, 0.4], "900 K": [0.3, 0.3, 0.31, 0.41]}, "conductivity_mass_in_electron_masses": {"300 K": [0.64, 0.64, 0.64, 0.67], "600 K": [0.66, 0.66, 0.66, 0.66], "900 K": [0.66, 0.66, 0.66, 0.66]}, "seebeck_mass_in_electron_masses": {"300 K": [0.94, 0.93, 0.88, 0.71], "600 K": [0.97, 0.97, 0.95, 0.82], "900 K": [0.95, 0.95, 0.94, 0.83]}, "overlap_of_these_bands_eV": 0.72}, "ground_state": {"method": "r²SCAN", "program": "dft", "energy_above_hull_meV_per_atom": 19, "magnetic_order": "none"}, "notes_on_the_results": {"notes": ["The bands are r²SCAN's, corrected by a fit to HSE06's own levels at 46 k-points. Near the edges the fit misses a point that is left out of it by about 8 meV, on average.", "The bands have an overlap of 0.72 eV, against an overlap of 0.72 eV in r²SCAN with spin–orbit coupling. A narrow gap or an overlap can change much with the method, and these results with it.", "Within 0.3 eV of their bottom, the conduction bands have minima at a point near k = (0.27, 0, 0.15) (12 valleys, with one spin) and at a point near k = (0.2, 0.17, 0) (12 valleys, with one spin, 0.04 eV higher). Here k is in the reciprocal axes of the conventional cell. Valleys with a barrier of under 15 meV between them count as one. Where the coupling parts the spins, a valley that is named for a point may lie beside it.", "If the real crystal has a gap, even HSE06 may leave it too narrow or closed, since the structure was relaxed without one, which can move the bonds that set it.", "The undoped crystal's own electrons and holes change the coefficient by 10 μV/K or more up to 10²¹ per cm³ at 300 K, up to 10²¹ at 600 K and up to 10²¹ at 900 K, and the second set's often at heavier doping and lower temperature too. Those values, of which some even have their sign reversed, hang on the overlap, and on giving electrons and holes the same relaxation time.", "The undoped values hang on the overlap, and the coefficient above all on the assumption that electrons and holes have the same relaxation time. At 300, 600 and 900 K the two sets disagree even in its sign, so the bands alone don't settle it.", "No doping that was calculated gives the coefficient the carriers' own sign, so they have no power factor.", "The remaining notes are on the crystal's structure and ground state.", "The crystal lies 19 meV per atom above another structure of this formula, one built by analogy with a form of BaPdP, in space group Cmce."]}, "run_times": {"this_property": ["r²SCAN+SOC single point with band energies, 12 runs (12 atoms, 250 k-points): from 22 s (bands at 4 k-points) to 72 s (bands at 85 k-points) on 16 vCPUs (AMD EPYC), summing to 11 min.", "Gaussian-process model of a hybrid's correction to the bands, 4 runs: 2 to 3 s each on 4 vCPUs (Intel Xeon), summing to 9 s.", "HSE06+SOC single point with band energies, 4 runs (12 atoms, 3×3×3 k-mesh, light settings): from 7.1 min (bands at 9 k-points) to 11 min (bands at 12 k-points) on 32 vCPUs (AMD EPYC), summing to 38 min.", "BoltzTraP2, band interpolation and Boltzmann transport (12 atoms, 20 bands, 588 irreducible k-points): 9 s on 4 vCPUs (Intel Xeon).", "BoltzTraP2, band interpolation and search for valleys (12 atoms, 20 bands, 588 irreducible k-points): 8 s on 4 vCPUs (Intel Xeon).", "Together these used 23 vCPU-hours."]}}